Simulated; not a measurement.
{"formula": "V2Pd8Al", "space_group": "C2/m", "property": "magnetic ground state among collinear orders", "method": {"name": "r²SCAN", "program": "dft", "known_error": "On metals of V to Ni other than oxides and halides in our tests, it told rightly whether a magnet has a net moment or is an antiferromagnet in 82 of 96, made strong magnets' net moments 14% too large on average, and gave moments to 13 of 22 that have no magnetic order. Its competing phases and elements may have used any of our builds. Put on one zero, their energies agreed within 0.13 meV per atom in nine of ten, but about one magnetic run in fifty ended in another state."}, "notes": ["The moments are spins alone, and a site's is that within a sphere whose radius is about 0.4 of its atom's shortest bond.", "A label such as Pd4 counts that element's sites, in the structure's order.", "Plain r²SCAN's moments in the antiferromagnetic metals that we tested were about right where the measured ones are large, but 1 to 2 μB too high where those are about 2 μB or less. Plain r²SCAN also gives moments, small or large, to many metals that have no magnetic order."], "caution": "Some of these results are doubtful; see the notes after them.", "structure": {"cell": {"a": 13.897, "b": 3.929, "c": 6.074, "beta": 104.47}, "sites": [["V", "4i", 0.2762, 0, 0.3545], ["Pd", "4i", 0.0963, 0, 0.458], ["Pd", "4i", 0.1787, 0, 0.9184], ["Pd", "4i", 0.3549, 0, 0.801], ["Pd", "4i", 0.4568, 0, 0.2621], ["Al", "2a", 0, 0, 0]], "relaxed_in": "r²SCAN", "starting_structure": "a calculated one from the Alexandria database"}, "values": {"magnetic_order": "antiferromagnetic", "kind_of_order_is_decided_in_this_method": true, "net_moment_μB_per_formula_unit": 0.0, "site_moments_μB": {"V": [1.7, -1.7], "Pd4": [0.03, -0.03]}, "list_of_orders": [{"order": "the ground state's order (spins opposed in half of the V–V pairs at 2.86 Å, half at 4.62 Å, all at 6.02 Å and all at 6.08 Å)", "energy_meV_per_magnetic_atom": -11.9}, {"order": "spins opposed in none of the V–V pairs at 2.86 Å, all at 4.62 Å, none at 6.02 Å and all at 6.08 Å", "energy_meV_per_magnetic_atom": -7.2}, {"order": "spins opposed in half of the V–V pairs at 2.86 Å, half at 4.62 Å, none at 6.02 Å and all at 6.08 Å", "energy_meV_per_magnetic_atom": -6.6}, {"order": "spins opposed in half of the V–V pairs at 2.86 Å, half at 4.62 Å, all at 6.02 Å and none at 6.08 Å", "energy_meV_per_magnetic_atom": -2.4}, {"order": "parallel spins", "energy_meV_per_magnetic_atom": 0}, {"order": "spins opposed in all of the V–V pairs at 2.86 Å, all at 4.62 Å, all at 6.02 Å and none at 6.08 Å", "energy_meV_per_magnetic_atom": 7.2}]}, "ground_state": {"method": "r²SCAN", "program": "dft", "energy_above_hull_meV_per_atom": 49}, "notes_on_the_results": {"notes": ["By their coarse meshes of k-points, the list's energies can be several meV off.", "Spins are opposed in half of the V–V pairs at 2.86 Å and in all at 3.93 Å.", "This is the lowest state found from 13 collinear starts. The list's distances and energies, per V, are from rougher runs with fewer k-points, on the structure relaxed from parallel spins. With the two compared states relaxed and with the full k-points, this state lies 13.1 meV per V below parallel spins. The list leaves out further states, from −2.1 up.", "By our own fit to the orders' energies, the couplings compete. So a non-collinear order, which this search leaves out, may be lower."]}}